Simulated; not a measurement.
{"formula": "FeNi3Al4", "space_group": "P4/mmm", "property": "magnetic ground state among collinear orders", "method": {"name": "r²SCAN", "program": "dft", "known_error": "On metals of V to Ni other than oxides and halides in our tests, it told rightly whether a magnet has a net moment or is an antiferromagnet in 82 of 96, made strong magnets' net moments 14% too large on average, and gave moments to 13 of 22 that have no magnetic order. Its competing phases and elements may have used any of our builds. Put on one zero, their energies agreed within 0.13 meV per atom in nine of ten, but about one magnetic run in fifty ended in another state."}, "notes": ["The moments are spins alone, and a site's is that within a sphere whose radius is about 0.4 of its atom's shortest bond.", "r²SCAN puts the magnetic metals Cr, Fe and Co too low in energy beside many of their compounds, so one that has been made can seem unstable, most of all where that element is among its competing phases.", "Plain r²SCAN's moments in the antiferromagnetic metals that we tested were about right where the measured ones are large, but 1 to 2 μB too high where those are about 2 μB or less. Plain r²SCAN also gives moments, small or large, to many metals that have no magnetic order."], "caution": "Some of these results are doubtful; see the notes after them.", "values": {"magnetic_order": "antiferromagnetic", "kind_of_order_is_decided_in_this_method": true, "net_moment_μB_per_formula_unit": 0.0, "site_moments_μB": {"Fe": [2.3, -2.3]}, "list_of_orders": [{"order": "parallel spins", "energy_meV_per_magnetic_atom": 0}, {"order": "the ground state's order (spins opposed in half of the Fe–Fe pairs at 2.82 Å and none at 12.05 Å)", "energy_meV_per_magnetic_atom": 6.4}, {"order": "spins opposed in none of the Fe–Fe pairs at 2.82 Å and all at 12.05 Å", "energy_meV_per_magnetic_atom": 7.4}, {"order": "spins opposed in all of the Fe–Fe pairs at 2.82 Å and none at 12.05 Å", "energy_meV_per_magnetic_atom": 66}]}, "structure": {"cell": {"a": 2.849, "c": 11.797}, "sites": [["Fe", "1a", 0, 0, 0], ["Ni", "1b", 0, 0, 0.5], ["Ni", "2g", 0, 0, 0.2559], ["Al", "2h", 0.5, 0.5, 0.1333], ["Al", "2h", 0.5, 0.5, 0.3782]], "relaxed_in": "r²SCAN", "starting_structure": "a calculated one from the Alexandria database"}, "ground_state": {"method": "r²SCAN", "program": "dft", "energy_above_hull_meV_per_atom": 26}, "notes_on_the_results": {"notes": ["By their coarse meshes of k-points, the list's energies can be several meV off.", "Spins are opposed in half of the Fe–Fe pairs at 2.85 Å and in all at 4.03 Å. The spins form alternating (100) layers, 2.8 Å apart.", "This is the lowest state found from 23 collinear starts. The list's distances and energies, per Fe, are from rougher runs with fewer k-points, on one structure close to the final one. With the two compared states relaxed and with the full k-points, this state lies 29 meV per Fe below parallel spins.", "In its magnetic order, a distortion strains the crystal by up to 1.7%, which is averaged out in the structure that is given."]}}